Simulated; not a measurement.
{"formula": "BiNiO3", "space_group": "P-1", "property": "band gap", "method": {"name": "HSE06, without phonons or spin–orbit coupling, but for the values that name the coupling", "program": "dft", "known_error": "In our tests on 44 magnetic insulators of 3d metals, HSE06 missed the measured gap, mostly an edge of absorption, by 0.7 eV on average, and was usually too wide."}, "notes": ["The least direct gap is taken within one spin.", "That is with the moments along c, and is only an estimate, since a magnet's band edges may be other states in the two methods.", "Coordinates of k are in the reciprocal axes of the conventional cell.", "The remaining notes are on the crystal's structure and ground state.", "The measured crystal that matches it was made under high pressure, and may be only metastable at normal pressure.", "r²SCAN+U can choose the wrong magnetic order, or give one to a crystal that really has none."], "values": {"band_gap_eV": 1.52, "gap_type": "indirect", "valence_top_at": "zone-boundary point k = (0.5, 0.5, 0.5)", "conduction_bottom_at": "zone-boundary point k = (0.5, 0, 0)", "least_direct_gap_eV": 1.83, "least_direct_gap_at": "zone-boundary point k = (0, 0.5, 0)", "band_gap_with_spin_orbit_eV": 1.53, "sizes_of_the_largest_moments_within_atomic_spheres_μB": {"Ni": 1.69}}, "measured": ["Measured: band gap 1.1 eV (triclinic distorted perovskite, powder, soft X-ray emission and absorption).", "Measured: ordered moment 1.76 μB (for Ni, 5 K, neutron powder diffraction)."], "structure": {"cell": {"a": 5.403, "b": 5.666, "c": 7.735, "alpha": 87.88, "beta": 90.05, "gamma": 88.28}, "sites": [["Bi", "2i", 0.0087, 0.445, 0.2311], ["Bi", "2i", 0.4891, 0.9406, 0.2774], ["Ni", "1a", 0, 0, 0], ["Ni", "1b", 0, 0, 0.5], ["Ni", "1e", 0.5, 0.5, 0], ["Ni", "1h", 0.5, 0.5, 0.5], ["O", "2i", 0.1434, 0.965, 0.7494], ["O", "2i", 0.1658, 0.6719, 0.0306], ["O", "2i", 0.2152, 0.7302, 0.4128], ["O", "2i", 0.3169, 0.1658, 0.086], ["O", "2i", 0.3281, 0.1874, 0.4566], ["O", "2i", 0.3933, 0.422, 0.7589]], "relaxed_in": "r²SCAN+U (U = 2.4 eV on Ni)", "starting_structure": "a measured one from the Crystallography Open Database"}, "ground_state": {"method": "r²SCAN+U", "program": "dft", "energy_above_hull_meV_per_atom": 25, "band_gap_eV": 0.89, "band_gap_with_spin_orbit_eV": 0.9, "magnetic_order": "ferrimagnetic"}, "notes_on_the_results": {"notes": ["Both edges belong to the spin of the positive moments.", "The gap with spin–orbit coupling is HSE06's, plus the 0.01 eV that the coupling adds to the gap in r²SCAN+U on this structure.", "The remaining notes are on the crystal's structure and ground state.", "Its opposed Ni moments are equal, as in an antiferromagnet, and it counts as ferrimagnetic only because no symmetry relates their sites."]}, "run_times": {"this_property": ["HSE06 single point with band energies (20 atoms, 32 k-points, bands at 4 k-points, spin-polarised): 5.0 min on 16 vCPUs (AMD EPYC)."]}}